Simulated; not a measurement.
{"formula": "USnTe", "space_group": "P4/nmm", "property": "altermagnetism and spin splitting", "method": {"name": "r²SCAN+rVV10", "program": "dft", "known_error": "Its classing of a given order agreed with a second analysis for all 137 antiferromagnets in our tests, so it is as sure as the calculated order and structure."}, "notes": ["These values belong to the calculated collinear order, which may well not be the real one, and another order would have others.", "The values leave out spin–orbit coupling.", "The remaining notes are on the crystal's structure and ground state.", "A partly filled 5f shell has several states in r²SCAN, and a calculation can end in one that is up to 0.1 eV per atom above the lowest, with another gap and another ranking of the magnetic orders. In our tests, r²SCAN's volumes for metals with moments on uranium ran from 4% too small to 7% too large.", "The moments on uranium are the spins alone, without the orbital moment, which opposes the spin and is usually as large or larger. The real moments on uranium, and their order, may be quite different, and in many such metals they vanish.", "DFT can miss strong correlation in the 5f bands of uranium, so the real states at the Fermi level may be quite different.", "r²SCAN+rVV10 can give a metal moments that are too large, or that the real one lacks, and can choose the wrong order."], "values": {"is_altermagnet": false, "largest_spin_moment_within_a_sphere_μB": 2.47}, "structure": {"origin_choice": 2, "cell": {"a": 4.267, "c": 9.326}, "sites": [["U", "2c", 0.25, 0.25, 0.2755], ["Sn", "2a", 0.75, 0.25, 0], ["Te", "2c", 0.25, 0.25, 0.6284]], "relaxed_in": "r²SCAN+rVV10", "starting_structure": "a measured one from the Crystallography Open Database"}, "ground_state": {"method": "r²SCAN+rVV10", "program": "dft", "energy_above_hull_meV_per_atom": 0, "magnetic_order": "antiferromagnetic"}, "notes_on_the_results": {"notes": ["In the calculated order, spins are parallel out to 5.16 Å, and opposed in all of the U–U pairs at 5.96 Å and in none at 6.03 Å. The real crystal's pattern can be another.", "It isn't an altermagnet, since a translation takes one spin's atoms to the other's, which makes the two spins' bands the same at every k-point. None of the orders that were searched is one."]}}